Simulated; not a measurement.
{"formula": "LiAgIrF6", "space_group": "C2/c", "property": "band gap", "method": {"name": "HSE06, without phonons or spin–orbit coupling", "program": "The DFT code (and the DFT code for the ground state's spin–orbit coupling)", "known_error": "In our one test on a magnet of a 4d or 5d metal HSE06's gap was about 2 eV wider than the measured one, and in 44 magnetic insulators of 3d metals it missed by 0.7 eV on average."}, "notes": ["The least direct gap is taken within one spin.", "HSE06 with spin–orbit coupling isn't set up here for magnets.", "Spin–orbit coupling, which is left out, may change this gap.", "An atomic sphere holds only a third to three quarters of a 4d or 5d ion's spin.", "Coordinates of k are in the reciprocal axes of the conventional cell.", "The remaining notes are on the crystal's structure and ground state.", "The ground state's two gaps alone don't show whether spin–orbit coupling has inverted the bands.", "The magnetic orders were compared without spin–orbit coupling, which is strong on Ir, and can change which is lowest.", "r²SCAN can choose the wrong magnetic order, or give one to a crystal that really has none."], "caution": "The crystal's structure or ground state is in some doubt; see the notes after the results.", "structure": {"cell": {"a": 5.291, "b": 8.959, "c": 10.3, "beta": 90.47}, "sites": [["Li", "4e", 0, 0.3201, 0.25], ["Ag", "4a", 0, 0, 0], ["Ir", "4e", 0, 0.6602, 0.25], ["F", "8f", 0.1439, 0.4986, 0.352], ["F", "8f", 0.1716, 0.1924, 0.8554], ["F", "8f", 0.1856, 0.1698, 0.3539]], "relaxed_in": "r²SCAN", "starting_structure": "a calculated one from the Alexandria database"}, "values": {"band_gap_eV": 1.58, "gap_type": "indirect", "valence_top_at": "Γ", "conduction_bottom_at": "zone-boundary point k = (0, 1, 0)", "least_direct_gap_eV": 1.64, "least_direct_gap_at": "Γ", "band_gap_with_spin_orbit_eV": null, "sizes_of_the_largest_moments_within_atomic_spheres_μB": {"Ir": 0.53}}, "ground_state": {"method": "r²SCAN", "program": "The DFT code, and the DFT code for spin–orbit coupling, in r²SCAN's locally collinear form", "energy_above_hull_meV_per_atom": 11, "band_gap_eV": 0.12, "band_gap_with_spin_orbit_eV": 0.4, "magnetic_order": "ferromagnetic", "kind_of_order_is_decided_in_this_method": false}, "notes_on_the_results": {"notes": ["Both edges belong to the minority spin.", "The remaining notes are on the crystal's structure and ground state.", "The crystal's relaxation began in space group P-31c with 18 atoms in the primitive cell, and didn't keep that symmetry.", "The magnetic order is undecided, since the lowest states are too close to rank with confidence.", "The gap depends on the order: in r²SCAN and on the same k-points, another state, with opposed spins and no net moment, has a gap that is 0.12 eV wider.", "Spin–orbit coupling takes the ground state's largest spin moment from 0.48 to 0.03 μB.", "The two runs' gaps are 0.40 eV with the coupling and 0.15 eV without it. The gap with the coupling is given as it stands, so its difference from the ground state's own gap includes the change of PAW data. The spins' common axis was held where it started, and another may be lower in energy.", "With spin–orbit coupling, Ir's spin density can point many ways within each atom, and r²SCAN has no unique form for that. The run with it takes the locally collinear form, which follows the spin's direction at each point. The gap and Ir's spin can depend strongly on that choice, and on the code. The projected form, which is the DFT code's default and takes only the spin along one axis, tends to give narrower gaps, and the multicollinear form wider ones. None is known to be the most accurate."]}, "run_times": {"this_property": ["HSE06 single point with band energies, 2 runs (18 atoms, 30 k-points, spin-polarised): 79 s (bands at 5 k-points) and 1.8 min (bands at 7 k-points) on 16 vCPUs (Intel Xeon)."]}}